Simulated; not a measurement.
{"formula": "YMn3Al4O12", "space_group": "Im-3", "property": "refractive index and optical absorption", "method": {"name": "r²SCAN+U by independent particles, moved to HSE06's gap, without excitons, local fields, phonons or spin–orbit coupling", "program": "dft", "known_error": "We have no test on magnets, and in our tests on 54 other crystals with direct gaps over 1.2 eV, it missed the refractive index measured below the gap by 3% on average."}, "notes": ["In a magnet one shift for all transitions is crude, and those within an ion's own shell, which colour many such crystals, are missing.", "The onsets share the error of HSE06's gap. In our tests on 44 magnetic insulators of 3d metals, HSE06 missed the measured gap, mostly an edge of absorption, by 0.7 eV on average, and was usually too wide.", "The remaining notes are on the crystal's structure and ground state.", "In our tests on oxides, the gap in r²SCAN with a U missed measured ones by 0.5 eV on average, and was about as often too wide as too narrow.", "r²SCAN+U can choose the wrong magnetic order, or give one to a crystal that really has none."], "values": {"refractive_index_at_long_wavelengths": 2.03, "electronic_permittivity": 4.11, "refractive_index_at_589_nm": 2.08, "abbe_number": 29, "onset_of_direct_absorption_at_1_per_μm_eV": 4.49, "onset_above_band_gap_eV": 0.08, "onset_of_direct_absorption_at_10_per_μm_eV": 4.83, "direct_absorption_at_589_nm_per_μm": 0, "efficiency_of_an_ideal_solar_cell_0.5_μm_thick_by_direct_absorption_percent": 0.0}, "structure": {"cell": {"a": 7.174}, "sites": [["Y", "2a", 0, 0, 0], ["Mn", "6b", 0, 0.5, 0.5], ["Al", "8c", 0.25, 0.25, 0.25], ["O", "24g", 0, 0.181, 0.3021]], "relaxed_in": "r²SCAN+U (U = 1.7 eV on Mn)", "starting_structure": "a calculated one from the Open Quantum Materials Database"}, "ground_state": {"method": "r²SCAN+U", "program": "dft", "energy_above_hull_meV_per_atom": 2, "magnetic_order": "antiferromagnetic"}, "notes_on_the_results": {"notes": ["Every transition is moved up by 1.43 eV, which makes the least direct gap 4.42 eV, as in HSE06. That is also its band gap, to within 0.02 eV.", "The transition across r²SCAN+U's least direct gap is forbidden or nearly so: its Kane energy 2|p|²/m is under 0.01 eV. The first transition at that point whose mean Kane energy is 1 eV or more lies 0.86 eV higher.", "Up to 11 eV, the mean ε₂, smoothed, has 5 peaks, of which the lowest in energy and the most prominent are 4.1 at 5.3 eV, 4.6 at 6.3 eV, 2.6 at 8.0 eV and 4.9 at 9.3 eV."]}, "run_times": {"this_property": ["HSE06 single point with band energies (40 atoms, 3×3×3 k-mesh, bands at 3 k-points, spin-polarised): 5.2 min on 16 vCPUs (Intel Xeon).", "r²SCAN+U single point with independent-particle optics, 2 runs (40 atoms, 108 k-points, spin-polarised): 29 s (1 k-point for the optics, 96 empty bands) and 19 min (133 empty bands) on 16 vCPUs (AMD EPYC).", "Together these used 6.5 vCPU-hours."]}}